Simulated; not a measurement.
{"material": "amorphous SiO₂/largely crystalline HfO₂ with an oxide layer of Bi", "family": "dipole layers between amorphous silica and largely crystalline hafnia", "design": {"dopant": "Bi", "codopant": null, "share": 50}, "added_cations_1e14_per_cm2": {"Bi": 7.26}, "method": "Learned potentials made this structure. NEP89 quenched the two films, and PET-MAD relaxed them, and then, with every mass set to 25 u, melted the middle of the stack at 5000 K, held it at 3200 K for 4.5 ps, cooled it to 1400 K in 9 ps and then to 100 K, and relaxed it. r²SCAN at 500 eV (PAW, Γ point, dipole correction) then relaxed it for up to 12 steps, towards 0.12 eV/Å. Atoms tagged 0 stayed where the potentials put them, and those tagged 2 moved as one body. The undoped stacks' and crystalline oxides' values were calculated beforehand in the DFT code, with the same PAW files. A threshold shift is the vacuum step of a blank, which is the same stack with a layer of HfO₂, less this stack's.", "check_against_measurements": "This method missed its check: for six elements, differences between mean shifts were 0.32 V off, where 0.25 was allowed and predicting no change gives 0.44. That supports a large change's direction, and not its size. The other quantities are unchecked. No measured shift was compared for Bi.", "limits": "There is no silicon channel, gate metal or fixed charge, and the layer was put at the interface by hand. The potentials have no explicit long-range electrostatics. PET-MAD's energies favour large dipoles more than r²SCAN's do, so it probably exaggerates differences between layers. The slab's free faces can set its gap. The melt's height is fixed by an assumed volume for each oxide, which the added thickness mostly repeats.", "note": "This is one small glass. Its step scatters from glass to glass by 0.6 to 1.2 V, depending on the layer, so only the mean of many is a prediction. A state's shares are as the DFT code divides it among the atoms, and another division would give other shares.", "zero_of_the_shifts": "The blank only adds HfO₂ to HfO₂, which should shift nothing, yet its vacuum step lies 0.26 ± 0.05 V from that of the stack with no layer, for an unknown cause. So the zero of these shifts is unsure by about that much, and those from the blank were mostly more negative than the measured ones.", "threshold_shift_of_all_cells_V": {"mean": -0.673, "standard_error": 0.064, "cells": 128, "mean_from_the_stack_with_no_layer": -0.408}, "r2SCAN": {"vacuum_step_hafnia_less_silica_eV": -1.286, "slab_gap_eV": 3.285, "highest_filled_state_shares": {"O": 0.8, "Si": 0.02, "Hf": 0.0, "Bi": 0.17}, "lowest_empty_state_shares": {"O": 0.43, "Si": 0.01, "Hf": 0.03, "Bi": 0.53}, "threshold_shift_V": -0.642, "largest_force_left_eV_per_angstrom": 0.101, "dopants": {"Bi": {"effective_coordination_number": 3.39, "oxygen_bond_angstrom": 2.16, "share_of_its_oxygens_on_Si": 0.35, "share_of_its_oxygens_on_Hf": 0.45}}, "Si_O_Si_bridges": 42, "oxygens_on_one_Si": 12, "O_O_bonds": 0}, "structure_from_the_learned_potentials": {"cell_angstrom": [10.5, 10.5, 30.0], "elements": "O O O O Si O O Si Si Si O O Si O O O O Si Si O O O O O Si Si O Si O O O O O Si Si Si O Si Si Si Si O O O O O O Si O O O O O O O O O O Si Si Si O O Si O O Si O O O Si O O O O O Hf O O Hf O O O O Hf O O O O O O O Hf O Hf O Hf O O Hf O O Hf Hf Hf Hf O Hf Hf O O Hf O O Hf O O O O O O Hf Hf O Hf O O O O O Hf Hf Hf O O Hf O Hf O O Hf O O O Bi Bi O Bi O O O Bi O O O O O O Bi Bi O O Bi Bi", "tags": "10110100000110001001000101100101011111111000110110010101111011101001000121111222212212211111221112221112111221121212212121112112121222221221122211111111111111111111", "positions_angstrom": [[2.159, 6.9, 10.566], [8.428, 9.501, 7.576], [1.167, 2.403, 9.833], [9.405, 4.923, 13.046], [6.46, 1.243, 6.099], [6.707, 9.462, 12.477], [7.334, 5.438, 5.816], [0.918, 10.482, 6.613], [5.293, 10.36, 8.344], [8.407, 6.592, 6.274], [3.147, 2.494, 6.182], [3.708, 0.035, 12.039], [7.004, 8.229, 11.403], [2.041, 4.934, 6.152], [6.105, 4.55, 8.066], [6.341, 0.931, 7.692], [5.218, 0.079, 9.93], [0.314, 2.493, 8.426], [7.405, 8.448, 8.271], [1.822, 9.778, 10.186], [0.814, 1.424, 7.336], [8.409, 8.034, 5.444], [5.873, 8.886, 7.882], [4.591, 5.209, 10.258], [0.693, 5.272, 7.02], [2.241, 10.08, 11.723], [5.583, 1.854, 12.135], [3.574, 0.929, 6.227], [9.287, 2.164, 8.819], [5.238, 2.693, 9.733], [3.861, 0.274, 7.703], [1.946, 8.668, 12.552], [2.281, 0.068, 5.715], [0.471, 9.41, 9.377], [2.272, 7.12, 12.172], [9.706, 7.771, 19.861], [8.095, 7.267, 12.118], [0.793, 6.574, 9.76], [8.949, 1.27, 10.114], [0.253, 4.998, 12.171], [6.151, 9.409, 14.034], [7.872, 6.982, 7.767], [10.147, 10.115, 5.665], [5.003, 0.852, 5.429], [1.313, 0.901, 12.147], [10.418, 7.932, 9.74], [0.218, 3.897, 7.685], [5.81, 1.443, 10.588], [7.339, 9.772, 15.121], [9.927, 5.966, 6.249], [1.153, 6.205, 8.248], [5.633, 7.422, 11.126], [7.592, 0.254, 5.439], [5.723, 7.86, 14.285], [3.555, 4.084, 8.193], [7.399, 1.238, 10.402], [3.711, 6.474, 12.55], [1.036, 3.559, 12.239], [0.699, 2.203, 11.401], [6.264, 4.364, 6.434], [4.997, 6.022, 11.603], [9.788, 10.4, 9.886], [0.03, 5.399, 10.599], [4.898, 4.13, 9.106], [9.586, 2.022, 11.418], [6.743, 2.852, 5.984], [3.355, 4.049, 6.567], [1.13, 6.187, 12.877], [0.94, 9.397, 7.817], [4.732, 4.597, 5.879], [8.635, 9.6, 5.966], [7.518, 8.626, 9.9], [4.595, 9.555, 22.755], [2.732, 0.189, 18.524], [10.012, 9.046, 18.92], [6.048, 4.327, 20.902], [9.838, 4.288, 19.062], [7.364, 0.809, 24.515], [2.066, 9.553, 22.549], [0.824, 2.556, 24.138], [7.363, 7.811, 24.527], [8.556, 4.338, 20.796], [7.363, 4.304, 24.521], [4.92, 4.309, 24.564], [4.555, 1.062, 19.124], [4.92, 7.803, 24.566], [4.599, 2.558, 22.75], [9.005, 6.381, 19.251], [8.438, 0.74, 20.896], [5.869, 2.745, 18.839], [3.269, 4.341, 20.977], [5.267, 3.105, 14.522], [6.069, 2.556, 24.144], [9.842, 9.555, 22.758], [4.643, 4.287, 19.48], [7.622, 2.219, 15.914], [7.194, 2.585, 20.472], [4.922, 0.808, 24.566], [7.315, 6.064, 22.566], [6.067, 9.555, 24.147], [0.792, 4.178, 20.537], [3.232, 7.77, 20.843], [9.553, 0.647, 19.128], [0.818, 6.056, 24.14], [1.824, 2.391, 20.341], [2.12, 9.524, 20.193], [0.705, 0.585, 20.362], [3.48, 7.806, 23.035], [6.063, 6.057, 24.147], [2.419, 8.225, 18.47], [5.244, 0.608, 17.197], [8.728, 7.807, 23.049], [0.518, 2.443, 18.557], [7.313, 9.557, 22.562], [7.228, 6.036, 20.451], [4.598, 6.058, 22.747], [10.176, 4.31, 24.568], [8.568, 2.529, 18.997], [2.117, 7.809, 24.513], [6.07, 7.702, 20.538], [9.844, 6.059, 22.754], [1.969, 5.95, 20.363], [6.782, 9.676, 20.487], [3.312, 2.743, 19.017], [3.484, 4.307, 23.032], [7.316, 5.168, 14.836], [2.034, 1.013, 15.856], [2.07, 2.558, 22.549], [8.489, 8.057, 20.915], [2.117, 4.303, 24.506], [4.608, 7.554, 19.058], [3.485, 0.806, 23.032], [8.731, 4.308, 23.047], [10.177, 0.807, 24.567], [9.846, 2.56, 22.754], [0.822, 9.553, 24.139], [3.461, 5.848, 18.944], [8.734, 0.807, 23.044], [2.117, 0.804, 24.503], [9.24, 4.437, 17.124], [7.285, 0.456, 16.694], [2.067, 6.062, 22.553], [10.174, 7.804, 24.571], [7.319, 2.562, 22.56], [8.631, 6.625, 14.008], [3.399, 9.985, 16.563], [7.579, 10.262, 18.658], [1.092, 7.272, 17.136], [5.991, 5.813, 18.827], [3.204, 0.778, 20.888], [4.927, 9.552, 19.462], [4.648, 6.562, 15.544], [0.931, 5.645, 18.505], [5.009, 7.888, 17.13], [9.492, 0.603, 17.04], [0.642, 7.567, 20.585], [4.955, 10.445, 14.452], [2.612, 7.142, 15.702], [7.215, 4.085, 16.728], [3.949, 1.614, 13.574], [5.891, 0.996, 20.72], [5.97, 5.116, 12.465], [6.891, 3.446, 13.318], [0.333, 2.116, 16.378]]}, "structure_after_r2SCAN": {"cell_angstrom": [10.5, 10.5, 30.0], "elements": "O O O O Si O O Si Si Si O O Si O O O O Si Si O O O O O Si Si O Si O O O O O Si Si Si O Si Si Si Si O O O O O O Si O O O O O O O O O O Si Si Si O O Si O O Si O O O Si O O O O O Hf O O Hf O O O O Hf O O O O O O O Hf O Hf O Hf O O Hf O O Hf Hf Hf Hf O Hf Hf O O Hf O O Hf O O O O O O Hf Hf O Hf O O O O O Hf Hf Hf O O Hf O Hf O O Hf O O O Bi Bi O Bi O O O Bi O O O O O O Bi Bi O O Bi Bi", "tags": "10110100000110001001000101100101011111111000110110010101111011101001000121111222212212211111221112221112111221121212212121112112121222221221122211111111111111111111", "positions_angstrom": [[2.257, 6.87, 10.55], [8.428, 9.501, 7.576], [1.2, 2.38, 9.808], [9.561, 4.852, 13.043], [6.46, 1.243, 6.099], [6.948, 9.396, 12.369], [7.334, 5.438, 5.816], [0.918, 10.482, 6.613], [5.293, 10.36, 8.344], [8.407, 6.592, 6.274], [3.147, 2.494, 6.182], [3.793, 0.003, 12.085], [7.188, 8.121, 11.355], [2.041, 4.934, 6.152], [6.105, 4.55, 8.066], [6.341, 0.931, 7.692], [5.248, 0.084, 9.929], [0.314, 2.493, 8.426], [7.405, 8.448, 8.271], [1.91, 9.786, 10.184], [0.814, 1.424, 7.336], [8.409, 8.034, 5.444], [5.873, 8.886, 7.882], [4.644, 5.158, 10.31], [0.693, 5.272, 7.02], [2.327, 10.069, 11.728], [5.704, 1.855, 12.116], [3.574, 0.929, 6.227], [9.287, 2.164, 8.819], [5.261, 2.684, 9.714], [3.861, 0.274, 7.703], [2.027, 8.644, 12.531], [2.281, 0.068, 5.715], [0.542, 9.413, 9.396], [2.379, 7.105, 12.154], [10.412, 7.483, 19.69], [8.299, 7.152, 12.029], [0.867, 6.567, 9.771], [9.002, 1.258, 10.118], [0.392, 4.957, 12.155], [6.481, 9.282, 13.934], [7.872, 6.982, 7.767], [10.147, 10.115, 5.665], [5.003, 0.852, 5.429], [1.39, 0.882, 12.147], [10.513, 7.936, 9.797], [0.218, 3.897, 7.685], [5.869, 1.446, 10.563], [7.751, 9.574, 14.944], [9.927, 5.966, 6.249], [1.153, 6.205, 8.248], [5.817, 7.307, 11.117], [7.592, 0.254, 5.439], [6.098, 7.713, 14.146], [3.555, 4.084, 8.193], [7.453, 1.212, 10.381], [3.826, 6.5, 12.542], [1.181, 3.526, 12.2], [0.779, 2.175, 11.385], [6.264, 4.364, 6.434], [5.098, 5.97, 11.635], [9.858, 10.401, 9.896], [0.128, 5.372, 10.598], [4.898, 4.13, 9.106], [9.661, 2.011, 11.419], [6.743, 2.852, 5.984], [3.355, 4.049, 6.567], [1.254, 6.155, 12.866], [0.94, 9.397, 7.817], [4.732, 4.597, 5.879], [8.635, 9.6, 5.966], [7.614, 8.6, 9.869], [5.322, 9.265, 22.572], [3.423, -0.1, 18.371], [10.708, 8.758, 18.743], [6.768, 4.034, 20.719], [10.568, 3.995, 18.887], [8.091, 0.518, 24.332], [2.793, 9.263, 22.366], [1.551, 2.265, 23.954], [8.09, 7.521, 24.344], [9.278, 4.043, 20.607], [8.09, 4.014, 24.338], [5.647, 4.019, 24.38], [5.26, 0.759, 18.957], [5.647, 7.513, 24.383], [5.326, 2.267, 22.567], [9.723, 6.094, 19.076], [9.155, 0.45, 20.71], [6.582, 2.439, 18.661], [4.001, 4.076, 20.798], [5.61, 2.933, 14.635], [6.796, 2.266, 23.961], [10.569, 9.264, 22.575], [5.357, 3.993, 19.302], [8.2, 1.972, 15.744], [7.904, 2.286, 20.295], [5.649, 0.518, 24.383], [8.042, 5.774, 22.383], [6.794, 9.265, 23.964], [1.518, 3.868, 20.352], [3.946, 7.47, 20.658], [10.246, 0.35, 18.937], [1.545, 5.766, 23.957], [2.533, 2.074, 20.161], [2.812, 9.222, 20.022], [1.403, 0.29, 20.174], [4.208, 7.515, 22.852], [6.79, 5.766, 23.964], [3.07, 7.922, 18.319], [5.906, 0.285, 17.042], [9.455, 7.517, 22.865], [1.221, 2.147, 18.354], [8.04, 9.267, 22.379], [7.945, 5.742, 20.269], [5.325, 5.767, 22.564], [10.903, 4.019, 24.385], [9.269, 2.239, 18.808], [2.844, 7.518, 24.33], [6.789, 7.4, 20.354], [10.571, 5.769, 22.571], [2.694, 5.662, 20.176], [7.484, 9.379, 20.314], [4.023, 2.448, 18.863], [4.211, 4.016, 22.849], [7.617, 5.09, 14.862], [2.722, 0.76, 15.697], [2.797, 2.268, 22.366], [9.203, 7.774, 20.739], [2.844, 4.012, 24.323], [5.322, 7.256, 18.868], [4.212, 0.516, 22.849], [9.458, 4.018, 22.864], [10.904, 0.517, 24.383], [10.573, 2.269, 22.571], [1.549, 9.263, 23.956], [4.177, 5.549, 18.754], [9.461, 0.517, 22.861], [2.844, 0.513, 24.32], [9.96, 4.144, 16.936], [7.919, 0.209, 16.534], [2.794, 5.772, 22.37], [10.902, 7.514, 24.388], [8.046, 2.271, 22.377], [8.83, 6.602, 13.954], [4.044, 9.661, 16.413], [8.273, 9.974, 18.485], [1.661, 7.015, 17.01], [6.717, 5.518, 18.647], [3.914, 0.482, 20.715], [5.636, 9.249, 19.288], [5.133, 6.249, 15.324], [1.646, 5.341, 18.332], [5.63, 7.548, 16.932], [10.153, 0.322, 16.836], [1.341, 7.271, 20.421], [5.292, 10.307, 14.364], [3.112, 6.877, 15.555], [7.899, 3.827, 16.658], [4.166, 1.521, 13.648], [6.602, 0.702, 20.548], [5.968, 5.054, 12.609], [7.074, 3.378, 13.273], [0.98, 1.848, 16.188]]}, "run_times": ["melt and quench of 2 cells with the learned potential PET-MAD, 64 runs (164 atoms): 2,056 to 6,137 s each on 4 vCPUs (AMD EPYC, Intel Xeon).", "r²SCAN relaxation, 128 runs (164 atoms): 102 to 1,683 s each on 16 vCPUs (AMD EPYC, Intel Xeon).", "HSE06 single point, 4 runs (164 atoms): 392 to 1,036 s each on 16 vCPUs (AMD EPYC, Intel Xeon)."]}